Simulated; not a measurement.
{"formula": "Rb2Li3Br5", "space_group": "C2/m", "property": "spin–orbit splittings at the band edges", "method": {"name": "r²SCAN with spin–orbit coupling", "program": "dft", "known_error": "In our tests on 11 semiconductors with no atom heavier than tellurium, r²SCAN's split-off energies were typically 5% under the measured ones (in Carrier and Wei, arXiv:cond-mat/0403409), while its gaps are usually too narrow, and its spin splittings have had only one test against measurement (Sakano et al., arXiv:1205.3005)."}, "notes": ["The bands, and so the gap, were made self-consistent with spin–orbit coupling, with no atom moved.", "The crystal has an inversion, which with time reversal keeps every level twofold, so no band's spins are split.", "The remaining notes are on the crystal's structure and ground state.", "The gap of a halide in r²SCAN+rVV10 is typically 25 to 35% too narrow, by our tests."], "caution": "Some of these results are doubtful; see the notes after them.", "structure": {"cell": {"a": 14.83, "b": 4.259, "c": 9.922, "beta": 116.35}, "sites": [["Rb", "4i", 0.183, 0, 0.7317], ["Li", "2a", 0, 0, 0], ["Li", "4i", 0.4433, 0, 0.7006], ["Br", "2d", 0, 0.5, 0.5], ["Br", "4i", 0.146, 0, 0.3049], ["Br", "4i", 0.3974, 0, 0.0625]], "relaxed_in": "r²SCAN+rVV10", "starting_structure": "a calculated one from the Alexandria database"}, "values": {"r²SCAN_gap_without_the_coupling_eV": 5.25, "r²SCAN_gap_with_the_coupling_eV": 5.14, "valence_top_at": "Γ", "conduction_bottom_at": "Γ", "valence_spin_splitting_meV": 0, "valence_spin_splitting_coefficient_α_eV_Å": 0, "conduction_spin_splitting_meV": 0, "conduction_spin_splitting_coefficient_α_eV_Å": 0}, "ground_state": {"method": "r²SCAN+rVV10", "program": "dft", "energy_above_hull_meV_per_atom": 1, "magnetic_order": "none"}, "notes_on_the_results": {"notes": ["Without the coupling, the valence edge at Γ has three levels within 257 meV. With it, the second pair of levels there lies 162 meV lower than the first, and the third 385 meV lower. The closest fit to one threefold level has a split-off energy of 248 meV. That doesn't count as a value, since without the coupling another level lies only 72 meV beyond them, and may be among those pairs.", "Without the coupling, the conduction edge isn't a threefold level that lies clear of the other bands, so it gets no split-off energy."]}, "run_times": {"this_property": ["r²SCAN single point, 2 runs (10 atoms): 16 s (36 k-points) and 33 s (144 k-points) on 4 vCPUs (Intel Xeon).", "r²SCAN single point with band energies (10 atoms, 36 k-points, bands at 85 k-points): 6 s on 16 vCPUs (Intel Xeon).", "r²SCAN single point with band energies (10 atoms, 36 k-points, bands at 5 k-points): 16 s on 4 vCPUs (Intel Xeon).", "r²SCAN+SOC single point with band energies (10 atoms, 36 k-points, with a search for the band edges over many further k-points): 9 s on 16 vCPUs (Intel Xeon).", "Together these used 8.3 vCPU-minutes."]}}